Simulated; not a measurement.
{"material": "amorphous Sb₂₇Ga₉Ge₅Te₅₉", "family": "selector and phase-change alloys", "design": {"base": "Te", "second": "Ga", "second_percent": 9, "third": "Ge", "third_percent": 5, "fourth": "Sb", "fourth_percent": 27}, "nominal_atomic_percent": {"Ga": 9.0, "Ge": 5.0, "Sb": 27.0, "Te": 59.0}, "method": "One cell of this glass, which learned potentials quenched from the melt and DFT then relaxed. One cell's values scatter about the glass's. The melts were cooled under a load, which was chosen to bring six trial glasses near their measured densities. So fast a quench leaves more disorder than a real glass has, and the composition may really crystallise or unmix. VASP then calculated the cells in r²SCAN+rVV10 at one k-point, without spin. A cell counts as relaxed if no force is over 0.15 eV/Å. A learned potential proposes how the ions follow a strain or a field, and directions in which it slides are pinned. That can leave one cell's modulus a fifth too high. The moduli are Voigt's averages, an upper bound. Neighbours are counted within 0.4 Å of the sum of their covalent radii but not across four-membered rings, and their means are over the atoms. The mean bond length averages each kind of bond's median. The formation energy is from the elements' crystals and molecules, whose runs had their own cutoff and k-meshes, with no correction. The electrons' responses are plain r²SCAN's. The spectrum is of independent electrons on a finer mesh, with the empty bands raised by HSE06's shift. Tauc's line is fitted where α is 100,000 to 400,000 per cm. The index is at 1550 nm, from that spectrum alone. The index leaves out the defects' absorption, below the Tauc gap or under 0.25 eV in r²SCAN. A nearly gapless cell's index can be a fifth from the others'.", "check_against_measurements": {"summary": "Against measurements on chalcogenide films and glasses, this method's mean error, and its root-mean-square error in a change, were: density 3% low and 4% (32 cases, and 1 with no value); Young's modulus 14% low and 20% (32 cases); index 7% high and 11% (18 cases); dielectric constant κ 4% high and 24% (8 cases, and 2 with no value); Tauc gap 22% low and 29% (27 cases). Over amorphous materials of all sorts, they were 1% high and 2% for 50 bond lengths, and 1% high and 13% for 53 coordination numbers. Between like materials the Tauc gap did no better than predicting no change. There were too few cases to judge dielectric constant κ. No formation energy or thermal conductivity was compared.", "properties": {"density": {"bar": "met", "least_change_taken_as_resolved": "10%"}, "Young's modulus": {"bar": "missed, with an error in a change of 20%, against a bar of 13% and 44% for predicting no change", "least_change_taken_as_resolved": "22%"}, "refractive index": {"bar": "missed, with an error in a change of 11%, against a bar of 3.5% and 22% for predicting no change", "least_change_taken_as_resolved": "13%"}, "mean bond length": {"bar": "missed, with an error in a change of 2.7% among films, against a bar of 2% and 22% for predicting no change", "least_change_taken_as_resolved": "4%"}, "mean coordination number": {"bar": "missed, with an error in a change of 13% (15% among films), against a bar of 10% and 69% for predicting no change", "least_change_taken_as_resolved": "17%"}}, "failed": {"Tauc gap, between like materials": "an error in a change of 29%, against a bar of 9% and 24% for predicting no change"}}, "atoms_in_the_cell": {"Ga": 9, "Ge": 5, "Sb": 27, "Te": 59}, "density_g_per_cm3": 5.684, "youngs_modulus_gpa": 24.612, "mean_coordination": 2.86, "mean_bond_length_angstrom": 2.83, "formation_energy_ev_per_atom": -0.072, "bulk_modulus_gpa": 18.927, "shear_modulus_gpa": 9.59, "failures": [], "structure_from_the_learned_potential": {"cubic_cell_side_angstrom": 14.941, "positions_angstrom": {"Ga": [[11.797, 13.469, 10.863], [3.312, 8.71, 14.232], [7.954, 14.018, 12.321], [6.557, 14.121, 8.407], [11.429, 2.674, 3.321], [1.075, 12.501, 4.632], [12.128, 9.368, 1.621], [2.227, 9.445, 6.668], [3.204, 14.326, 2.909]], "Ge": [[10.204, 10.761, 13.976], [13.584, 2.694, 14.375], [14.76, 0.268, 3.131], [1.988, 2.589, 0.658], [0.642, 5.812, 13.978]], "Sb": [[5.445, 2.75, 9.645], [14.673, 9.905, 13.977], [9.908, 2.261, 12.663], [8.751, 9.336, 3.279], [9.835, 6.968, 12.21], [11.394, 12.031, 4.741], [3.946, 14.113, 13.694], [10.867, 4.427, 6.551], [14.711, 3.733, 5.127], [12.903, 1.817, 9.611], [4.247, 6.284, 11.609], [4.983, 2.355, 0.823], [7.786, 2.945, 0.368], [11.815, 9.922, 9.51], [14.749, 12.816, 8.53], [6.8, 12.484, 3.957], [3.248, 5.546, 5.909], [5.701, 6.696, 2.755], [3.437, 10.016, 3.01], [9.522, 5.554, 2.224], [13.917, 7.51, 7.138], [5.411, 10.41, 11.267], [1.827, 2.582, 11.837], [11.457, 5.963, 9.958], [5.253, 1.47, 5.749], [7.352, 6.793, 9.236], [2.517, 11.057, 11.318]], "Te": [[7.49, 10.404, 5.867], [3.239, 13.809, 11.024], [0.939, 13.123, 1.97], [9.154, 0.168, 14.448], [9.934, 8.163, 0.785], [2.066, 3.102, 6.729], [4.744, 4.206, 3.554], [13.327, 10.738, 7.167], [14.447, 4.219, 11.975], [9.715, 12.143, 11.565], [13.545, 4.636, 7.615], [2.977, 7.514, 1.597], [3.159, 4.724, 13.92], [6.237, 3.779, 7.094], [12.408, 11.73, 0.414], [12.598, 0.884, 1.786], [8.272, 6.686, 4.515], [14.446, 14.393, 5.596], [0.634, 9.925, 4.607], [13.927, 8.108, 9.922], [10.667, 7.702, 7.845], [9.649, 11.827, 6.948], [9.374, 12.437, 2.667], [4.863, 8.122, 9.161], [4.184, 0.392, 8.155], [11.119, 4.145, 14.355], [8.44, 8.924, 10.714], [6.169, 10.382, 1.936], [4.466, 8.815, 5.345], [6.42, 11.586, 8.737], [11.813, 8.975, 12.657], [5.517, 14.647, 1.759], [2.488, 11.527, 8.301], [6.294, 12.34, 13.425], [11.613, 9.241, 4.254], [11.775, 14.369, 8.431], [5.741, 8.453, 13.455], [0.93, 6.144, 4.326], [9.762, 3.774, 9.158], [0.599, 0.931, 9.661], [11.322, 1.776, 5.771], [1.635, 8.02, 12.326], [12.172, 5.209, 3.485], [6.864, 4.96, 11.405], [12.317, 0.763, 12.231], [3.053, 4.392, 9.713], [1.731, 7.24, 8.016], [5.212, 1.589, 12.991], [7.607, 14.826, 6.063], [13.927, 11.952, 11.143], [14.393, 8.166, 1.197], [0.96, 0.677, 14.083], [7.955, 0.562, 10.176], [14.865, 4.178, 1.275], [2.006, 1.766, 3.28], [8.741, 2.64, 3.01], [6.986, 5.802, 0.388], [3.665, 12.974, 5.083], [2.432, 11.191, 14.489]]}}, "structure_relaxed_by_dft": {"cubic_cell_side_angstrom": 15.109, "positions_angstrom": {"Ga": [[11.957, 13.728, 11.162], [3.414, 8.841, 14.364], [8.132, 14.18, 12.428], [6.747, 14.321, 8.451], [11.623, 2.718, 3.473], [1.071, 12.51, 4.776], [12.234, 9.537, 1.564], [2.327, 9.396, 6.825], [3.168, 14.356, 2.946]], "Ge": [[10.297, 10.867, 14.065], [13.787, 2.746, 14.529], [14.802, 0.1, 3.244], [1.909, 2.191, 0.778], [0.83, 5.895, 14.305]], "Sb": [[5.547, 2.718, 9.744], [14.956, 9.974, 14.113], [9.716, 2.597, 13.273], [8.739, 9.421, 3.237], [9.98, 7.053, 12.272], [11.315, 12.295, 4.566], [3.99, 14.21, 13.789], [10.996, 4.575, 6.611], [14.914, 3.786, 5.207], [13.153, 1.97, 10.185], [4.321, 6.374, 11.664], [4.622, 2.637, 0.626], [7.717, 2.724, 0.346], [12.102, 10.012, 9.715], [14.734, 13.108, 8.737], [6.672, 12.715, 3.84], [3.269, 5.583, 5.885], [5.807, 6.655, 2.667], [3.382, 10.078, 3.071], [9.71, 5.569, 2.151], [14.19, 7.534, 7.181], [5.561, 10.486, 11.297], [1.926, 2.636, 12.119], [11.734, 6.093, 10.101], [5.415, 1.578, 5.829], [7.462, 6.694, 9.236], [2.648, 11.131, 11.27]], "Te": [[7.41, 10.7, 5.877], [3.339, 13.854, 11.052], [0.853, 13.133, 2.092], [9.21, 0.101, 14.649], [9.989, 8.326, 0.765], [2.111, 3.135, 6.741], [4.647, 4.221, 3.407], [13.173, 11.245, 7.302], [14.716, 4.344, 12.303], [9.861, 12.277, 11.635], [13.702, 4.712, 7.705], [3.038, 7.613, 1.554], [3.396, 4.92, 14.088], [6.306, 3.902, 7.216], [12.46, 11.88, 0.326], [12.704, 0.875, 1.934], [8.337, 6.707, 4.469], [14.63, 14.456, 5.727], [0.597, 9.935, 4.896], [14.388, 8.354, 9.893], [11.035, 7.835, 7.925], [9.776, 11.911, 6.897], [9.294, 12.523, 2.549], [5.056, 8.233, 9.252], [4.342, 0.41, 8.194], [11.433, 4.403, 14.59], [8.608, 8.878, 10.609], [6.023, 10.589, 1.9], [4.505, 8.824, 5.348], [6.54, 11.733, 8.708], [11.95, 9.02, 12.824], [5.331, 14.967, 1.678], [2.413, 11.556, 8.35], [6.37, 12.532, 13.491], [11.601, 9.468, 4.191], [12.112, 14.761, 8.748], [5.85, 8.575, 13.47], [0.896, 6.243, 4.406], [9.921, 4.064, 9.32], [0.668, 1.033, 9.986], [11.458, 1.882, 5.939], [1.641, 8.104, 12.526], [12.346, 5.251, 3.587], [6.909, 5.04, 11.515], [12.354, 0.757, 12.639], [3.113, 4.311, 9.929], [1.869, 7.148, 8.119], [5.177, 1.544, 13.03], [7.725, 15.009, 6.077], [14.019, 12.065, 11.317], [14.494, 8.281, 1.199], [0.751, 0.546, 14.221], [8.137, 0.565, 10.271], [0.161, 4.093, 1.33], [1.897, 1.57, 3.373], [8.963, 2.724, 2.936], [7.227, 5.711, 0.353], [3.674, 13.041, 5.131], [2.441, 11.281, 14.648]]}}, "run_times": ["melt and quench on a learned NEP in LAMMPS, and an anneal on PET-MAD-S 1.6, 6 runs (100 atoms): 653 to 1,882 s each on 4 vCPUs (AMD EPYC, Intel Xeon).", "r²SCAN+rVV10 relaxation in VASP, 6 runs (100 atoms): 705 to 2,115 s each on 16 vCPUs (AMD EPYC, Intel Xeon).", "r²SCAN response to a field in VASP (100 atoms): 4,681 s on 16 vCPUs (AMD EPYC).", "r²SCAN+rVV10 elastic constants in VASP, 6 runs (100 atoms): 718 to 1,499 s each on 16 vCPUs (AMD EPYC, Intel Xeon).", "HSE06 levels in VASP, 4 runs (100 atoms): 208 to 290 s each on 16 vCPUs (AMD EPYC, Intel Xeon).", "r²SCAN optical spectrum in VASP, 4 runs (100 atoms): 445 to 686 s each on 16 vCPUs (AMD EPYC, Intel Xeon).", "r²SCAN response to a field in VASP, with no result, 3 runs: 78 to 6,171 s each on 16 vCPUs (Intel Xeon)."]}